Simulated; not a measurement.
{"formula": "K2AgS8O26", "space_group": "P-1", "property": "electric field gradients and quadrupole couplings", "method": {"name": "r²SCAN", "program": "dft", "known_error": "In our tests on 74 crystals, none a known magnet or with a U, 83 quadrupole couplings lay typically 10% from the measured ones, but small ones can be far off, and in four salts with nearly degenerate d orbitals Fe's Mössbauer splittings were mostly 1.6 to 3 times too large."}, "notes": ["The gradients are for atoms at rest. Vzz is the tensor's principal value of largest size. A coupling is the size of eQVzz/h, for the isotope's tabulated quadrupole moment Q (Stone, IAEA, INDC(NDS)-0833, 2021). A site's number counts its element's sites in the structure's order.", "The gradients are those of the magnetic state, whose order, uneven filling of the orbitals or slight distortion can give a site a gradient or an asymmetry that the structure's symmetry forbids. Where it makes a site's atoms differ, the largest is given. An NQR line leaves out the hyperfine field of that order, which would split it.", "The remaining notes are on the crystal's structure and ground state.", "r²SCAN can choose the wrong magnetic order, or give one to a crystal that really has none."], "caution": "The crystal's structure or ground state is in some doubt; see the notes after the results.", "structure": {"cell": {"a": 7.345, "b": 8.853, "c": 9.082, "alpha": 78.74, "beta": 89.98, "gamma": 72.09}, "sites": [["K", "2i", 0.3744, 0.7275, 0.6482], ["Ag", "1a", 0, 0, 0], ["S", "2i", 0.1218, 0.6794, 0.2875], ["S", "2i", 0.1718, 0.1816, 0.2063], ["S", "2i", 0.2918, 0.212, 0.691], ["S", "2i", 0.3851, 0.3017, 0.9668], ["O", "2i", 0.0252, 0.7455, 0.7713], ["O", "2i", 0.0999, 0.3535, 0.6717], ["O", "2i", 0.0885, 0.7527, 0.1263], ["O", "2i", 0.1401, 0.7827, 0.3853], ["O", "2i", 0.2027, 0.3308, 0.0586], ["O", "2i", 0.2128, 0.0393, 0.1357], ["O", "2i", 0.2426, 0.515, 0.317], ["O", "2i", 0.2644, 0.0648, 0.6733], ["O", "2i", 0.3148, 0.1627, 0.3203], ["O", "2i", 0.3716, 0.4502, 0.8676], ["O", "2i", 0.35, 0.1744, 0.8712], ["O", "2i", 0.4289, 0.2747, 0.6134], ["O", "2i", 0.4474, 0.7884, 0.9387]], "relaxed_in": "r²SCAN", "starting_structure": "a guess, made by putting other elements into another crystal's structure, and relaxing or resizing it with learned potentials"}, "values": {"sites": {"K": {"Vzz_1e21_V_per_m2": 1.28, "asymmetry": 0.67, "Vzz_axis": "at 82° to its shortest bond (to O)", "isotope": "39K", "quadrupole_coupling_size_MHz": 1.87, "highest_NQR_line_MHz": 1.0}, "Ag": {"Vzz_1e21_V_per_m2": -2.6, "asymmetry": 0.6}, "S1": {"Vzz_1e21_V_per_m2": 9.24, "asymmetry": 0.44, "isotope": "33S", "quadrupole_coupling_size_MHz": 15.5, "highest_NQR_line_MHz": 8.0}, "S2": {"Vzz_1e21_V_per_m2": 9.28, "asymmetry": 0.45, "isotope": "33S", "quadrupole_coupling_size_MHz": 15.6, "highest_NQR_line_MHz": 8.05}, "S3": {"Vzz_1e21_V_per_m2": -8.74, "asymmetry": 0.72, "isotope": "33S", "quadrupole_coupling_size_MHz": 14.7, "highest_NQR_line_MHz": 7.94}, "S4": {"Vzz_1e21_V_per_m2": -8.55, "asymmetry": 0.65, "isotope": "33S", "quadrupole_coupling_size_MHz": 14.4, "highest_NQR_line_MHz": 7.66}, "O1": {"Vzz_1e21_V_per_m2": 12.0, "asymmetry": 0.29, "isotope": "17O", "quadrupole_coupling_size_MHz": 7.45, "highest_NQR_line_MHz": 2.2}, "O2": {"Vzz_1e21_V_per_m2": 16.3, "asymmetry": 0.66, "isotope": "17O", "quadrupole_coupling_size_MHz": 10.1, "highest_NQR_line_MHz": 2.83}, "O3": {"Vzz_1e21_V_per_m2": 13.8, "asymmetry": 0.15, "isotope": "17O", "quadrupole_coupling_size_MHz": 8.51, "highest_NQR_line_MHz": 2.54}, "O4": {"Vzz_1e21_V_per_m2": 12.2, "asymmetry": 0.28, "isotope": "17O", "quadrupole_coupling_size_MHz": 7.58, "highest_NQR_line_MHz": 2.24}, "O5": {"Vzz_1e21_V_per_m2": 16.6, "asymmetry": 0.71, "isotope": "17O", "quadrupole_coupling_size_MHz": 10.3, "highest_NQR_line_MHz": 2.85}, "O6": {"Vzz_1e21_V_per_m2": 13.0, "asymmetry": 0.34, "isotope": "17O", "quadrupole_coupling_size_MHz": 8.08, "highest_NQR_line_MHz": 2.37}, "O7": {"Vzz_1e21_V_per_m2": 12.1, "asymmetry": 0.31, "isotope": "17O", "quadrupole_coupling_size_MHz": 7.48, "highest_NQR_line_MHz": 2.2}, "O8": {"Vzz_1e21_V_per_m2": 12.0, "asymmetry": 0.11, "isotope": "17O", "quadrupole_coupling_size_MHz": 7.43, "highest_NQR_line_MHz": 2.22}, "O9": {"Vzz_1e21_V_per_m2": 12.1, "asymmetry": 0.25, "isotope": "17O", "quadrupole_coupling_size_MHz": 7.51, "highest_NQR_line_MHz": 2.22}, "O10": {"Vzz_1e21_V_per_m2": 11.9, "asymmetry": 0.14, "isotope": "17O", "quadrupole_coupling_size_MHz": 7.39, "highest_NQR_line_MHz": 2.21}, "O11": {"Vzz_1e21_V_per_m2": 17.9, "asymmetry": 0.63, "isotope": "17O", "quadrupole_coupling_size_MHz": 11.1, "highest_NQR_line_MHz": 3.12}, "O12": {"Vzz_1e21_V_per_m2": 12.1, "asymmetry": 0.05, "isotope": "17O", "quadrupole_coupling_size_MHz": 7.48, "highest_NQR_line_MHz": 2.24}, "O13": {"Vzz_1e21_V_per_m2": 11.9, "asymmetry": 0.12, "isotope": "17O", "quadrupole_coupling_size_MHz": 7.37, "highest_NQR_line_MHz": 2.2}}}, "ground_state": {"method": "r²SCAN", "program": "dft", "energy_above_hull_meV_per_atom": 0, "magnetic_order": "ferromagnetic", "kind_of_order_is_decided_in_this_method": false}, "notes_on_the_results": {"notes": ["The remaining notes are on the crystal's structure and ground state.", "The crystal's relaxation moved far from the starting structure.", "The magnetic order is undecided, since the lowest states are too close to rank with confidence. The spins lie 7.3 Å or more apart and hardly couple, so they would be paramagnetic at all but the lowest temperatures.", "Without a U, the gap in r²SCAN of a compound with moments on an open d shell can be several times too narrow."]}, "run_times": {"this_property": ["r²SCAN single point with electric field gradients (37 atoms, 80 k-points, spin-polarised): 2.5 min on 16 vCPUs (Intel Xeon)."]}}